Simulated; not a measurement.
{"formula": "AlTaO4", "space_group": "Pbcn", "property": "Raman spectrum", "method": {"name": "harmonic modes at Γ, from force constants, Born charges and Raman tensors by perturbation theory in r²SCAN, with Placzek's formula for a powder's areas at 532 nm and 300 K, off resonance", "program": "The DFT code, with our own scripts for the modes, their symmetries and their areas", "known_error": "In our tests on 40 insulators, half of 110 measured Raman lines were met within 1.4%, and nine in ten within 7%; the line of largest area was the one that is measured strongest in 8 of 10 crystals (whose spectra we took from memory), and no efficiency was set against a measured one."}, "notes": ["Strongest means of largest area. Widths aren't calculated, and a narrow line may stand taller.", "The values leave out spin–orbit coupling.", "The remaining notes are on the crystal's structure and ground state.", "In a wide-gap oxide of Ti, V, Nb, Ta, Mo or W, the gap in r²SCAN is typically 0 to 15% below the measured edge of absorption, by our tests."], "structure": {"cell": {"a": 4.473, "b": 11.286, "c": 4.759}, "sites": [["Al", "4c", 0, 0.0651, 0.25], ["Ta", "4c", 0, 0.3319, 0.25], ["O", "8d", 0.2261, 0.1873, 0.081], ["O", "8d", 0.2329, 0.0573, 0.5771]], "relaxed_in": "r²SCAN", "starting_structure": "a measured one from the Crystallography Open Database"}, "values": {"lines_allowed_by_symmetry": 36, "strongest_line_cm-1": 843, "strongest_line_percent_of_area": 27, "strongest_line_efficiency_1e-9_per_cm_per_sr": 170, "total_efficiency_1e-9_per_cm_per_sr": 640, "lines": [{"frequency_cm-1": 90, "symmetry": "B1g", "area_percent_of_strongest": 2, "kinetic_energy_and_motion": "Ta 95%"}, {"frequency_cm-1": 116, "symmetry": "B3g", "area_percent_of_strongest": 5, "kinetic_energy_and_motion": "Ta 96%"}, {"frequency_cm-1": 155, "symmetry": "Ag", "area_percent_of_strongest": 7, "kinetic_energy_and_motion": "Ta 88%"}, {"frequency_cm-1": 164, "symmetry": "B2g", "area_percent_of_strongest": 1, "kinetic_energy_and_motion": "Ta 87%"}, {"frequency_cm-1": 170, "symmetry": "B3g", "area_percent_of_strongest": 6, "kinetic_energy_and_motion": "Ta 68%, O 20%"}, {"frequency_cm-1": 191, "symmetry": "B1g", "area_percent_of_strongest": 4, "kinetic_energy_and_motion": "Ta 84%"}, {"frequency_cm-1": 211, "symmetry": "B3g", "area_percent_of_strongest": 4, "kinetic_energy_and_motion": "O 65%, Ta 26%"}, {"frequency_cm-1": 258, "symmetry": "B1g", "area_percent_of_strongest": "<1", "kinetic_energy_and_motion": "O 81%, Al 18%"}, {"frequency_cm-1": 296, "symmetry": "Ag", "area_percent_of_strongest": 2, "kinetic_energy_and_motion": "O 96%"}, {"frequency_cm-1": 336, "symmetry": "B3g", "area_percent_of_strongest": 4, "kinetic_energy_and_motion": "Al 60%, O 38%"}, {"frequency_cm-1": 344, "symmetry": "B1g", "area_percent_of_strongest": 4, "kinetic_energy_and_motion": "Al 59%, O 26%, Ta 15%"}, {"frequency_cm-1": 358, "symmetry": "B1g", "area_percent_of_strongest": "<1", "kinetic_energy_and_motion": "O 95%"}, {"frequency_cm-1": 365, "symmetry": "B2g", "area_percent_of_strongest": 7, "kinetic_energy_and_motion": "O 88%"}, {"frequency_cm-1": 386, "symmetry": "B3g", "area_percent_of_strongest": "<1", "kinetic_energy_and_motion": "O 86%"}, {"frequency_cm-1": 416, "symmetry": "B2g", "area_percent_of_strongest": 12, "kinetic_energy_and_motion": "Al 71%, O 26%"}, {"frequency_cm-1": 421, "symmetry": "Ag", "area_percent_of_strongest": 16, "kinetic_energy_and_motion": "Al 58%, O 35%"}, {"frequency_cm-1": 422, "symmetry": "B3g", "area_percent_of_strongest": 8, "kinetic_energy_and_motion": "O 82%, Al 16%"}, {"frequency_cm-1": 441, "symmetry": "Ag", "area_percent_of_strongest": 32, "kinetic_energy_and_motion": "O 98%; stretches Al–O"}, {"frequency_cm-1": 442, "symmetry": "B1g", "area_percent_of_strongest": 8, "kinetic_energy_and_motion": "O 96%; stretches Ta–O"}, {"frequency_cm-1": 452, "symmetry": "B2g", "area_percent_of_strongest": "<1", "kinetic_energy_and_motion": "O 99%; stretches Al–O"}, {"frequency_cm-1": 455, "symmetry": "B1g", "area_percent_of_strongest": 1, "kinetic_energy_and_motion": "O 86%"}, {"frequency_cm-1": 472, "symmetry": "Ag", "area_percent_of_strongest": 39, "kinetic_energy_and_motion": "O 97%"}, {"frequency_cm-1": 481, "symmetry": "B3g", "area_percent_of_strongest": 17, "kinetic_energy_and_motion": "O 98%; stretches Ta–O"}, {"frequency_cm-1": 499, "symmetry": "B2g", "area_percent_of_strongest": "<1", "kinetic_energy_and_motion": "O 99%"}, {"frequency_cm-1": 522, "symmetry": "B1g", "area_percent_of_strongest": 7, "kinetic_energy_and_motion": "O 84%, Al 16%; stretches Al–O"}, {"frequency_cm-1": 537, "symmetry": "Ag", "area_percent_of_strongest": 24, "kinetic_energy_and_motion": "O 72%, Al 28%; stretches Al–O"}, {"frequency_cm-1": 541, "symmetry": "B1g", "area_percent_of_strongest": 15, "kinetic_energy_and_motion": "Al 74%, O 25%; stretches Al–O"}, {"frequency_cm-1": 543, "symmetry": "B3g", "area_percent_of_strongest": 4, "kinetic_energy_and_motion": "O 66%, Al 32%; stretches Al–O"}, {"frequency_cm-1": 552, "symmetry": "B3g", "area_percent_of_strongest": "<1", "kinetic_energy_and_motion": "Al 52%, O 47%; stretches Al–O"}, {"frequency_cm-1": 607, "symmetry": "B2g", "area_percent_of_strongest": 29, "kinetic_energy_and_motion": "O 85%; stretches Al–O"}, {"frequency_cm-1": 628, "symmetry": "Ag", "area_percent_of_strongest": 12, "kinetic_energy_and_motion": "O 99%; stretches Ta–O"}, {"frequency_cm-1": 744, "symmetry": "B3g", "area_percent_of_strongest": "<1", "kinetic_energy_and_motion": "O 96%; stretches Ta–O"}, {"frequency_cm-1": 746, "symmetry": "B1g", "area_percent_of_strongest": "<1", "kinetic_energy_and_motion": "O 98%; stretches Ta–O"}, {"frequency_cm-1": 791, "symmetry": "B2g", "area_percent_of_strongest": 1, "kinetic_energy_and_motion": "O 91%; stretches Ta–O"}, {"frequency_cm-1": 843, "symmetry": "Ag", "area_percent_of_strongest": 100, "kinetic_energy_and_motion": "O 97%; stretches Ta–O"}, {"frequency_cm-1": 870, "symmetry": "B2g", "area_percent_of_strongest": "<1", "kinetic_energy_and_motion": "O 99%; stretches Ta–O"}], "optical_modes_by_where_symmetry_allows_them": {"Raman": "8Ag + 10B1g + 8B2g + 10B3g", "infrared": "9B1u + 7B2u + 9B3u", "neither Raman nor infrared": "8Au"}, "mean_electronic_permittivity": 4.49}, "ground_state": {"method": "r²SCAN", "program": "dft", "energy_above_hull_meV_per_atom": 0, "magnetic_order": "none"}, "notes_on_the_results": {"notes": ["A separate calculation of its harmonic spectrum, by frozen waves, found no imaginary mode at its own wavevectors."]}, "run_times": {"this_property": ["r²SCAN DFPT Γ-point phonons, permittivity and Born charges with their ground state (24 atoms, 40 k-points, further k-points of its own for the field's response): 39 s on 16 vCPUs (AMD EPYC).", "r²SCAN DFPT Raman tensors and χ⁽²⁾ with their ground state (24 atoms, 32 k-points, 50-point k-mesh for the density and further k-points of its own for the field's response): 62 s on 16 vCPUs (AMD EPYC).", "Together these used 27 vCPU-minutes."]}}